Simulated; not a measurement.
{"formula": "BaCoZnP", "space_group": "P4/nmm", "property": "relaxed structure and formation energy", "method": {"name": "r²SCAN+rVV10", "program": "dft"}, "notes": ["A learned potential took the relaxation's first steps, and DFT finished it. No distortion of lower symmetry was looked for, except any that an order of spins or orbitals brings, so the crystal may be unstable against one.", "The hull is built from a list of measured and predicted phases of these elements, in the same method. Most of those were relaxed by a learned potential and then loosely by DFT, which in a few left the potential's cell as it was.", "In our tests the cohesive energies of 22 transition metals missed by 0.4 eV per atom on average, and a compound carries its elements' errors in proportion.", "The states at the Fermi level are averaged over about 0.1 eV.", "Our list of phases has no other structure of this formula, so none was compared.", "r²SCAN puts the magnetic metals Cr, Fe and Co too low in energy beside many of their compounds, so one that has been made can seem unstable, most of all where that element is among its competing phases. In our tests, the formation energies of CoSb, Co₂P, Zr₂Co, HfCo₂, FeGe, FeSi and Cr₃Si lay about 0.1 to 0.2 eV per atom above measured ones, but those of Pt's alloys with Cr or Fe (CrPt₃, FePt, FePt₃ and Fe₃Pt) lay about as far below.", "r²SCAN+rVV10 can give a metal moments that are too large, or that the real one lacks, and can choose the wrong order."], "caution": "Some of these results are doubtful; see the notes after them.", "values": {"formation_energy_eV_per_atom": -0.574, "energy_above_hull_meV_per_atom": 142, "cohesive_energy_eV_per_atom": 3.69, "band_gap_eV": 0.0, "states_at_fermi_level_per_eV_per_atom": 0.48, "unenhanced_sommerfeld_coefficient_mJ_per_K2_per_mol_of_atoms": 1.12, "density_g_per_cm3": 5.67, "volume_Å3_per_atom": 21.44, "magnetic_order": "ferromagnetic", "kind_of_order_is_decided_in_this_method": false, "net_moment_μB_per_formula_unit": 0.5, "dimensions_of_bonding": 3, "is_polar": false, "nearest_neighbours_Å": {"Co–P": 2.2, "Zn–Zn": 2.67, "Ba–P": 3.21}, "neighbours": {"Ba": "4 P at 3.21 Å [BaP₄, all to one side, with angles of 72 and 113°; 1 more P at 4.02 Å]", "Co": "4 P at 2.20 Å and 4 Co at 2.67 Å [CoP₄ tetrahedron, angles 105 to 118°]", "Zn": "4 Zn at 2.67 Å [square]", "P": "4 Co at 2.20 Å and 4 Ba at 3.21 Å [PCo₄Ba₄ square antiprism]"}, "shortest_distances_of_other_pairs_Å": {"Ba–Co": 3.46, "Ba–Zn": 3.63, "Ba–Ba": 3.78}, "lowest_mixture_of_other_formulas": [{"formula": "Ba2ZnP2", "space_group": "Ibam", "share_of_atoms": 0.573, "formation_energy_eV_per_atom": -1.114, "structure_is_by_analogy": true}, {"formula": "Co", "share_of_atoms": 0.229}, {"formula": "BaZn13", "space_group": "Fm-3c", "share_of_atoms": 0.146, "formation_energy_eV_per_atom": -0.219, "structure_is_from": "the Materials Project"}, {"formula": "BaCo2P2", "space_group": "I4/mmm", "share_of_atoms": 0.052, "formation_energy_eV_per_atom": -0.873, "structure_is_by_analogy": true}], "energy_above_that_mixture_meV_per_atom": 142}, "structure": {"origin_choice": 2, "cell": {"a": 3.781, "c": 11.997}, "sites": [["Ba", "2c", 0.25, 0.25, 0.2416], ["Co", "2a", 0.75, 0.25, 0], ["Zn", "2b", 0.75, 0.25, 0.5], ["P", "2c", 0.25, 0.25, 0.9061]], "relaxed_in": "r²SCAN+rVV10", "before_relaxation": {"source": "a calculated one from the Alexandria database", "space_group": "P4/nmm", "origin_choice": 2, "cell": {"a": 3.806, "c": 12.307}, "sites": [["Ba", "2c", 0.25, 0.25, 0.2373], ["Co", "2a", 0.75, 0.25, 0], ["Zn", "2b", 0.75, 0.25, 0.5], ["P", "2c", 0.25, 0.25, 0.9056]]}}, "notes_on_the_results": {"notes": ["Another state ties with parallel spins, which are shown by convention.", "In a separate calculation of its elastic constants at 0 K, a strain lowered the structure's energy, so it came out mechanically unstable. These values are for it undistorted.", "Through its 4 P, Ba shares edges with 4 Ba and 4 Co, and corners with 4 Ba (Ba–P–Ba 113°) and 8 Co. Through its 4 P, Co shares edges with 4 Ba and 4 Co, and corners with 8 Ba and 4 Co (Co–P–Co 118°). That count leaves out Zn.", "The strongest bonds, judged by their lengths, form a three-dimensional network only if contacts that aren't among the listed neighbours are counted too, of which the shortest is Ba–Zn at 3.63 Å.", "The formation energy is relative to bcc Ba, ferromagnetic fcc Co (lower in r²SCAN+rVV10 than its usual form), hcp Zn and black P (measured enthalpies usually start from red P or else from white P, which lies higher).", "The magnetic order is undecided, since the lowest states are too close to rank with confidence."], "on_the_method": {"known_error": "On compounds with a large volume per atom in our tests, it missed measured formation enthalpies by 0.06 eV per atom and volumes by 1.7% on average. Its competing phases and elements may have used any of our builds. Put on one zero, their energies agreed within 0.13 meV per atom in nine of ten, but about one magnetic run in fifty ended in another state."}}, "run_times": {"relaxation_and_ground_state": ["The learned potential PET-OMat, first guess at the structure, which DFT may not use (8 atoms): 8 s on 4 vCPUs (AMD EPYC).", "r²SCAN+rVV10 single point, 4 runs (8 atoms): from 10 s (256 k-points, light settings) to 17 s (324 k-points, spin-polarised, light settings) on 4 vCPUs (AMD EPYC), summing to 54 s.", "r²SCAN+rVV10 single point, 15 runs (spin-polarised): from 9 s (8 atoms, 484 k-points, light settings) to 56 s (32 atoms, 169 k-points) on 16 vCPUs (AMD EPYC), summing to 4.6 min.", "r²SCAN+rVV10 relaxation, 6 runs (spin-polarised): from 10 s (8 atoms, 512 k-points, 6 steps) to 2.4 min (32 atoms, 169 k-points, 5 steps) on 16 vCPUs (AMD EPYC), summing to 5.8 min.", "r²SCAN+rVV10 single point (8 atoms, 256 k-points, spin-polarised, light settings): 2.7 min on 4 vCPUs (AMD EPYC).", "r²SCAN+rVV10 single point with band energies (8 atoms, 676 k-points, bands at 126 k-points, spin-polarised): 14 s on 16 vCPUs (AMD EPYC).", "Together these used 3.1 vCPU-hours."]}}